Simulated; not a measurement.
{"formula": "C15H11FO", "space_group": "P-1", "property": "relaxed structure and formation energy", "method": {"name": "r²SCAN+rVV10", "program": "dft", "known_error": "On molecular and organic crystals with hydrogen in our tests, none with a Hubbard U, it put 14 formation energies 0.1 eV per atom below their measured enthalpies, and made volumes 5% too small, on average. Its competing phases and elements may have used any of our builds. Put on one zero, their energies agreed within 0.13 meV per atom in nine of ten, but about one magnetic run in fifty ended in another state."}, "notes": ["The hull is built from a list of measured and predicted phases of these elements, in the same method. Most of those were relaxed by a learned potential and then loosely by DFT, which in a few left the potential's cell as it was.", "The formation energy leaves out zero-point energy, which matters with so much hydrogen.", "The cohesive energy is relative to free atoms, and not to free molecules.", "An organic compound can lie far above the hull and still keep, since its bonds change only over high barriers.", "The groups are judged by their atoms' distances, and leave out bonds to metals.", "A label such as C1 counts that element's sites, in the structure's order.", "The formation energy is relative to graphite, H₂ molecules, O₂ molecules and F₂ molecules.", "Our list of phases has no other structure of this formula, so none was compared.", "In a crystal of molecules, the gap in r²SCAN+rVV10 was typically 35 to 45% narrower than by G₀W₀ in our tests."], "structure": {"cell": {"a": 5.801, "b": 7.261, "c": 12.748, "alpha": 94.78, "beta": 94.83, "gamma": 94.04}, "sites": [["C", "2i", 0.0008, 0.1956, 0.4532], ["C", "2i", 0.0183, 0.9595, 0.8363], ["C", "2i", 0.0566, 0.115, 0.2654], ["C", "2i", 0.092, 0.8876, 0.6538], ["C", "2i", 0.0922, 0.6796, 0.3733], ["C", "2i", 0.1337, 0.5709, 0.1884], ["C", "2i", 0.1648, 0.7354, 0.4748], ["C", "2i", 0.2277, 0.596, 0.2943], ["C", "2i", 0.2431, 0.0406, 0.8545], ["C", "2i", 0.2548, 0.487, 0.1106], ["C", "2i", 0.3188, 0.9691, 0.6757], ["C", "2i", 0.3947, 0.0484, 0.7767], ["C", "2i", 0.4324, 0.5496, 0.7581], ["C", "2i", 0.4481, 0.5349, 0.3198], ["C", "2i", 0.4721, 0.4258, 0.1372], ["H", "2i", 0.0365, 0.382, 0.8317], ["H", "2i", 0.0876, 0.3014, 0.6524], ["H", "2i", 0.0936, 0.0445, 0.0999], ["H", "2i", 0.1796, 0.4662, 0.0294], ["H", "2i", 0.2312, 0.1791, 0.2834], ["H", "2i", 0.2642, 0.5991, 0.7375], ["H", "2i", 0.3441, 0.7297, 0.5055], ["H", "2i", 0.4361, 0.9743, 0.6139], ["H", "2i", 0.4348, 0.6431, 0.9229], ["H", "2i", 0.4327, 0.884, 0.2047], ["H", "2i", 0.4744, 0.4461, 0.5993], ["O", "2i", 0.2118, 0.2089, 0.4779], ["F", "2i", 0.317, 0.1173, 0.9529]], "relaxed_in": "r²SCAN+rVV10", "before_relaxation": {"source": "a measured one from the Crystallography Open Database", "space_group": "P-1", "cell": {"a": 5.839, "b": 7.444, "c": 13.036, "alpha": 96.59, "beta": 93.95, "gamma": 93.59}, "sites": [["C", "2i", 0.0035, 0.1967, 0.4529], ["C", "2i", 0.0139, 0.9544, 0.8336], ["C", "2i", 0.0583, 0.119, 0.2663], ["C", "2i", 0.0866, 0.8856, 0.6531], ["C", "2i", 0.0945, 0.6805, 0.3747], ["C", "2i", 0.1398, 0.5736, 0.1912], ["C", "2i", 0.1623, 0.7325, 0.4742], ["C", "2i", 0.2302, 0.5962, 0.2943], ["C", "2i", 0.2346, 0.0372, 0.8505], ["C", "2i", 0.2604, 0.4889, 0.113], ["C", "2i", 0.3091, 0.9692, 0.6742], ["C", "2i", 0.3828, 0.0478, 0.7734], ["C", "2i", 0.4345, 0.553, 0.7608], ["C", "2i", 0.4464, 0.5325, 0.3174], ["C", "2i", 0.4725, 0.4243, 0.1375], ["H", "2i", 0.0031, 0.3842, 0.8254], ["H", "2i", 0.0566, 0.3, 0.646], ["H", "2i", 0.0817, 0.0516, 0.1125], ["H", "2i", 0.1989, 0.4756, 0.0447], ["H", "2i", 0.207, 0.1727, 0.2802], ["H", "2i", 0.2915, 0.5953, 0.7447], ["H", "2i", 0.3148, 0.7243, 0.4978], ["H", "2i", 0.4079, 0.972, 0.6213], ["H", "2i", 0.4476, 0.6343, 0.9143], ["H", "2i", 0.4712, 0.8937, 0.2125], ["H", "2i", 0.4895, 0.4524, 0.6146], ["O", "2i", 0.2117, 0.2089, 0.4768], ["F", "2i", 0.3071, 0.1135, 0.9482]]}}, "values": {"formation_energy_eV_per_atom": -0.116, "energy_above_hull_meV_per_atom": 219, "cohesive_energy_eV_per_atom": 5.3, "band_gap_eV": 2.42, "gap_is_direct": false, "least_direct_gap_eV": 2.44, "density_g_per_cm3": 1.41, "volume_Å3_per_atom": 9.49, "magnetic_order": "none", "covalent_groups_of_non_metals_per_formula_unit": {"C15H11FO": 1}, "dimensions_of_bonding": 0, "is_polar": false, "nearest_neighbours_Å": {"C–H": 1.08, "C–O": 1.23, "C–C": 1.35, "C–F": 1.35}, "neighbours": {"C1": "1 O at 1.23 Å and 2 C at 1.47 and 1.49 Å", "C2, C3, C5, C6, C7, C10, C11, C12, C13, C14 and C15": "1 H at 1.08 to 1.09 Å and 2 C at 1.35 to 1.47 Å (C–C–C 118 to 127°)", "C4 and C8": "3 C at 1.40 to 1.49 Å", "C9": "1 F at 1.35 Å and 2 C at 1.38 and 1.39 Å", "H1, H2, H3, H4, H5, H6, H7, H8, H9, H10 and H11": "1 C at 1.08 to 1.09 Å", "O": "1 C at 1.23 Å", "F": "1 C at 1.35 Å"}, "lowest_mixture_of_other_formulas": [{"formula": "C", "share_of_atoms": 0.464}, {"formula": "CH4", "space_group": "I-43m", "share_of_atoms": 0.357, "formation_energy_eV_per_atom": -0.258, "structure_is_from": "the Materials Project"}, {"formula": "(H3O)F", "space_group": "Pnma", "share_of_atoms": 0.179, "formation_energy_eV_per_atom": -1.363, "structure_is_from": "the Materials Project"}], "energy_above_that_mixture_meV_per_atom": 219}, "measured": ["Measured at an unlisted temperature: a = 5.839 Å, b = 7.444 Å, c = 13.036 Å, α = 96.59°, β = 93.95° and γ = 93.59° (Acta Crystallographica E, 2006; COD 2209689). The relaxed volume is 5.1% smaller. In the measured cell, the relaxed fractional coordinates put every atom but H within 0.09 Å of its measured place, and every H within 0.25 Å. A measured place of H is often rough, above all where it was found with X-rays, which hardly see H and put it too near the atom that it is bonded to."], "notes_on_the_results": {"notes": ["DFT reaches this structure both by itself and after a learned potential has taken the relaxation's first steps. No distortion of lower symmetry was looked for, except any that an order of spins or orbitals brings, so the crystal may be unstable against one.", "Its volume ends 5% smaller than in the measured structure from which it began. The calculation leaves out thermal and zero-point expansion.", "The strongest bonds, judged by their lengths, form separate C₁₅H₁₁OF groups, and the shortest contact between those is H–H at 2.26 Å. Between atoms other than H it is F–F at 3.05 Å.", "No moments survive from a start with parallel spins.", "The band gap is indirect, from the zone-boundary point k = (0, 0.5, 0) to a point near k = (−0.3, 0.43, 0.01). The least direct gap lies at a point near k = (0.21, −0.48, 0.14). Here k is in the reciprocal axes of the conventional cell."]}, "run_times": {"relaxation_and_ground_state": ["The learned potential PET-MAD, first guess at the structure, which DFT may not use (56 atoms): 28 s on 4 vCPUs (AMD EPYC).", "r²SCAN+rVV10 single point, 2 runs (56 atoms, 18 k-points, spin-polarised): 13 s each on 16 vCPUs (Intel Xeon).", "r²SCAN+rVV10 relaxation, 4 runs (56 atoms): from 10 s (24 k-points, 2 steps) to 32 s (18 k-points, 13 steps) on 16 vCPUs, summing to 85 s.", "r²SCAN+rVV10 single point with band energies, 3 runs (56 atoms, 24 k-points): from 8 s (bands at 39 k-points) to 29 s (bands at 82 k-points) on 16 vCPUs, summing to 48 s.", "Together these used 44 vCPU-minutes."]}}